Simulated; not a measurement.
{"formula": "K2AgTaS4", "space_group": "Fddd", "property": "Seebeck coefficient against doping and temperature", "of": {"carriers": "holes"}, "method": {"name": "Boltzmann equation at a constant relaxation time, on r²SCAN's bands with spin–orbit coupling and without rVV10", "program": "The DFT code and BoltzTraP2 26.3.1", "known_error": "In our only tests with gaps over 1 eV in r²SCAN, on three oxides and TiCoSb, whose gaps reach 2.2 eV, it fell short of all 14 measured coefficients, typically by a third. Our checks add no k-points between the lines that a note describes, so a value can occasionally be off by several times what they show, above all where many bands cross near an edge, as in a supercell."}, "notes": ["Each mass is that of one parabolic band with as many holes and the same conductivity or Seebeck coefficient.", "The values without an axis are for grains of all orientations side by side.", "While one sign of carrier conducts, the coefficient depends on how the relaxation time changes with energy, and not on its length. The second set of values has scattering in proportion to the density of states, which in doped crystals missed measurements by more, nearly always falling short, and sometimes had the wrong sign.", "Doping only moves the Fermi level in the static crystal's bands, which is crude at 10²¹ per cm³. Phonon drag and polarons are left out, and whether the crystal can be so doped or so heated isn't calculated.", "The remaining notes are on the crystal's structure and ground state.", "r²SCAN+rVV10 puts Cu's and Ag's filled d levels too high, so such a compound's gap is typically 0.6 to 1.1 eV too narrow, and can close."], "caution": "Some of these results are doubtful; see the notes after them.", "values": {"net_doping_per_cm3": [1e+18, 1e+19, 1e+20, 1e+21], "seebeck_coefficient_microvolt_per_K": {"300 K": [610, 412, 221, 77], "600 K": [708, 510, 314, 141], "900 K": [763, 565, 368, 182]}, "seebeck_coefficient_with_scattering_by_density_of_states_microvolt_per_K": {"300 K": [553, 355, 166, 30], "600 K": [644, 446, 252, 86], "900 K": [702, 504, 308, 128]}, "seebeck_coefficient_by_axis_microvolt_per_K": {"a": {"300 K": [622, 425, 235, 93], "600 K": [727, 529, 334, 156], "900 K": [780, 582, 384, 195]}, "b": {"300 K": [595, 397, 203, 30], "600 K": [669, 471, 274, 97], "900 K": [719, 521, 324, 138]}, "c": {"300 K": [584, 386, 192, 34], "600 K": [656, 458, 261, 77], "900 K": [701, 503, 305, 115]}}, "conductivity_over_relaxation_time_1e18_per_ohm_m_s": {"300 K": [0.018, 0.18, 1.7, 13], "600 K": [0.014, 0.14, 1.4, 12], "900 K": [0.012, 0.12, 1.2, 11]}, "conductivity_over_relaxation_time_by_axis_1e18_per_ohm_m_s": {"a": {"300 K": [0.032, 0.32, 3.2, 29], "600 K": [0.029, 0.29, 2.9, 27], "900 K": [0.027, 0.27, 2.7, 25]}, "b": {"300 K": [0.014, 0.14, 1.3, 6.9], "600 K": [0.0088, 0.088, 0.84, 5.6], "900 K": [0.006, 0.06, 0.58, 4.5]}, "c": {"300 K": [0.0081, 0.081, 0.75, 3.6], "600 K": [0.0047, 0.047, 0.45, 2.7], "900 K": [0.003, 0.03, 0.29, 2.0]}}, "fermi_level_below_the_valence_band_top_eV": {"300 K": [-0.12, -0.06, 0.01, 0.12], "600 K": [-0.3, -0.18, -0.06, 0.09], "900 K": [-0.51, -0.33, -0.15, 0.06]}, "conductivity_mass_in_electron_masses": {"300 K": [1.6, 1.6, 1.6, 2.1], "600 K": [2.0, 2.0, 2.0, 2.4], "900 K": [2.4, 2.4, 2.4, 2.7]}, "seebeck_mass_in_electron_masses": {"300 K": [2.5, 2.5, 2.5, 2.6], "600 K": [2.6, 2.6, 2.6, 2.8], "900 K": [2.7, 2.7, 2.7, 2.7]}, "highest_power_factor_over_relaxation_time_1e10_W_per_m_K2_s": {"300 K": 9.7, "600 K": 24, "900 K": 35}, "doping_at_that_power_factor_per_cm3": {"300 K": 3e+20, "600 K": 9e+20, "900 K": 1e+21}, "seebeck_coefficient_at_that_power_factor_microvolt_per_K": {"300 K": 150, "600 K": 148, "900 K": 182}, "gap_of_these_bands_eV": 2.73}, "structure": {"origin_choice": 2, "cell": {"a": 5.907, "b": 13.071, "c": 22.381}, "sites": [["K", "16g", 0.125, 0.125, 0.4434], ["Ag", "8a", 0.125, 0.125, 0.125], ["Ta", "8b", 0.125, 0.125, 0.625], ["S", "32h", 0.0889, 0.2704, 0.9343]], "relaxed_in": "r²SCAN+rVV10", "starting_structure": "a measured one from the Crystallography Open Database"}, "ground_state": {"method": "r²SCAN+rVV10", "program": "dft", "energy_above_hull_meV_per_atom": 0, "magnetic_order": "none"}, "notes_on_the_results": {"notes": ["The bands have a gap of 2.73 eV, against a gap of 2.75 eV without spin–orbit coupling.", "Within 0.3 eV of their top, the valence bands have maxima at a point near k = (0.47, 0, 0) (2 valleys), at a point near k = (0.53, 0, 1) (2 valleys, 0.10 eV lower) and at a point near k = (0.49, 0.57, 0.01) (4 valleys, 0.19 eV lower). Here k is in the reciprocal axes of the conventional cell. Valleys with a barrier of under 15 meV between them count as one. Where two bands cross, the interpolation can make the crossing look like a valley.", "The sums count the calculated bands' states within 1.2 eV of the band edges, with BoltzTraP2's limit on the Fermi function's argument (fd._FD_XMAX) set to 60. For the second set, our script finds the mean squared velocity at each energy in bins of 0.005 meV, on up to eight randomly shifted k-meshes.", "BoltzTraP2 interpolated the bands from 419 k-points that symmetry leaves distinct, and misses further points near the edges by about 1 meV. The crystal's lattice planes lie up to 11.2 Å apart, so each k-point near a band edge was put on a line of 16 across the zone, at right angles to those planes. As a check, the sums were repeated with lines of half as many, and with a Fourier series that is smoother from one line to the next, each time with other random shifts. That changes the given tables of Seebeck coefficients and conductivities by 4% or less, with a coefficient's size taken as at least 86 μV/K and at most 500.", "The highest power factor is sought among the dopings of 10¹⁷ to 10²¹ per cm³ that give the coefficient the carriers' own sign, and leave the Fermi level within 0.5 eV of the gap. At 900 K it is still rising at one of those limits."]}, "run_times": {"this_property": ["r²SCAN single point, 2 runs (16 atoms): 13 s (20 k-points) and 31 s (120 k-points) on 4 vCPUs (AMD EPYC).", "r²SCAN single point with band energies, 2 runs (16 atoms, 20 k-points): 11 s (bands at 40 k-points) and 13 s (bands at 42 k-points) on 16 vCPUs (AMD EPYC).", "r²SCAN single point with band energies (16 atoms, 20 k-points, bands at 25 k-points): 18 s on 4 vCPUs (AMD EPYC).", "r²SCAN+SOC single point with band energies, 2 runs (16 atoms, 20 k-points): 16 s (bands at 32 k-points) and 79 s (bands at 97 k-points) on 16 vCPUs.", "r²SCAN+SOC single point with band energies, 2 runs (16 atoms, 20 k-points, bands at 160 k-points): 65 s to 3.2 min each on 16 vCPUs (Intel Xeon).", "BoltzTraP2, band interpolation and Boltzmann transport, 3 runs (16 atoms, 16 bands): from 17 s (233 irreducible k-points) to 22 s (419 irreducible k-points) on 4 vCPUs (AMD EPYC), summing to 60 s.", "BoltzTraP2, band interpolation and search for valleys (16 atoms, 16 bands, 105 irreducible k-points): 3 s on 4 vCPUs (AMD EPYC).", "Together these used 1.8 vCPU-hours."]}}